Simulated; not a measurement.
{"formula": "Ti3Ga", "space_group": "P6_3/mmc", "property": "optical response and colour of a metal", "method": {"name": "r²SCAN", "program": "dft", "known_error": "In our tests on 21 metals, its reflectance near 633 nm missed the measured one by 4 percentage points in the median, but by 19 to 28 in copper, TiN and AuAl₂, and in an earlier test by 38 in VN."}, "notes": ["The spectrum is that of independent particles, without local fields or spin–orbit coupling. The free electrons' damping isn't calculated, but taken as 0.1 eV. The transitions between bands are smeared by 0.1 eV, and their lifetimes, which would smooth peaks and dips, are left out.", "A reflectance is a flat surface's at normal incidence, and the colour is that of its mirror reflection in daylight. They and ε are means over polarisations. The film is free-standing and has that mean ε, and the sunlight is AM1.5G. The sphere is far smaller than the wavelength, and a value for a range is a mean over photon energy. The dip is the lowest clear local minimum from 390 to 750 nm, and its place is only rough.", "The lowest plasmon is taken as the first energy at which ε₁ rises through zero with an ε₂ under 2, or under 5 if that zero is sharp. The strongest peak of energy loss can lie far higher. Over 8 eV ε₁ often grazes zero, so the plasmon can be many eV wide, and another zero could have counted. Its energy hasn't been tested against measurement."], "structure": {"cell": {"a": 5.684, "c": 4.62}, "sites": [["Ti", "6h", 0.8294, 0.6588, 0.25], ["Ga", "2c", "1/3", "2/3", 0.25]], "relaxed_in": "r²SCAN", "starting_structure": "a measured one from the Crystallography Open Database"}, "values": {"unscreened_plasma_energy_of_free_electrons_eV": 2.47, "least_unscreened_plasma_energy_over_polarisations_eV": 1.95, "polarisation_of_plasmon_and_onset": "along c", "lowest_plasmon_eV": 16.19, "interband_onset_eV": null, "reflectance_percent": {"450 nm": 54, "550 nm": 57, "633 nm": 54, "650 nm": 53}, "permittivity_at_633_nm": {"ε1": 4.0, "ε2": 24}, "dip_in_reflectance": {"wavelength_nm": 410, "reflectance_percent": 49}, "interband_ε2": {"0.5 eV": 82, "0.75 eV": 61, "1 eV": 49, "1.25 eV": 37, "1.5 eV": 24, "2 eV": 24, "3 eV": 15, "5 eV": 7.1}, "colour_CIELAB": {"L*": 79, "a*": 0, "b*": 3, "C*": 3}, "sunlight_absorbed_by_an_opaque_piece_percent": 41, "daylight_through_a_10_nm_film_percent": 21, "width_of_hyperbolic_range_eV": 0.0, "absorption_of_a_small_sphere_in_water_um2_per_um3": {"400 to 700 nm": 14, "700 to 1350 nm": 5.0}, "mean_interband_ε2_from_800_to_2500_nm": 49}, "ground_state": {"method": "r²SCAN", "program": "dft", "energy_above_hull_meV_per_atom": 0, "magnetic_order": "none"}, "notes_on_the_results": {"notes": ["The free electrons' plasma energy is 2.47 eV (1.9 across c and 3.3 along c). The plasmon is given for light polarised along c, where the crystal conducts best. That polarisation's ε₁ first rises through zero at 0.38 eV, but with an ε₂ of 85 that is too damped to count as a plasmon. The lowest zero that is sharp, or has little loss, is the plasmon at 16.19 eV.", "Up to 8 eV, the mean ε₂ of the transitions between bands has a local peak of 8.7 at 6.5 eV. For light polarised along c, the ε₂ of the transitions between bands is already over 1 at 0.3 eV, the lowest energy that is looked at, so no onset is given. A clear window, in which it stays under 1 just above the plasmon, is looked for only where the plasmon lies under 5 eV.", "The absorption of a small sphere of it in water has no strong, clear peak between 0.5 and 5 eV, but rises to 67 μm² per μm³ by 5 eV. The sphere's plasmon needs ε₁ near −3.5 and a small ε₂.", "From 6.21 eV to 6.61 eV, ε₁ is negative for one polarisation and positive for another, and that is the widest of several such stretches. But to count as hyperbolic it has to be larger in size than ε₂ in both, and no such range is 0.05 eV wide. Within that stretch it comes nearest at 6.28 eV, where ε is −0.83 + 9.1i across c and 0.64 + 7.3i along c."]}, "run_times": {"this_property": ["r²SCAN single point with independent-particle optics (8 atoms, 640 k-points, 70 empty bands): 30 min on 4 vCPUs (AMD EPYC)."]}}